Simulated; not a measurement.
{"formula": "FeGaF5", "space_group": "Immm", "property": "relaxed structure and formation energy", "method": {"name": "r²SCAN+U (U = 2.5 eV on Fe)", "program": "dft", "known_error": "On oxides and halides with a U in our tests, it missed measured formation enthalpies by 0.03 eV per atom and volumes by 1% on average. Its competing phases and elements may have used any of our builds. Put on one zero, their energies agreed within 0.13 meV per atom in nine of ten, but about one magnetic run in fifty ended in another state."}, "notes": ["A learned potential took the relaxation's first steps, and DFT finished it. No distortion of lower symmetry was looked for, except any that an order of spins or orbitals brings, so the crystal may be unstable against one.", "The hull is built from a list of measured and predicted phases of these elements, in the same method. Most of those were relaxed by a learned potential and then loosely by DFT, which in a few left the potential's cell as it was.", "The energies of the metals with a U, and of O₂, F₂ and Cl₂, each have a shift that is fitted to measured formation enthalpies.", "In our tests on fluorides of Cr and Co, the method favoured the metal's higher valence by about 0.2 eV per metal atom, which bears on the energy above the hull.", "A label such as F1 counts that element's sites, in the structure's order.", "The formation energy is relative to Fe's fitted energy, α-Ga and F₂'s fitted energy.", "Our list of phases has no other structure of this formula, so none was compared.", "Its gap is called direct or indirect in the zone of the magnetic cell, which is twice as large as the crystal's primitive cell and folds its bands.", "In our tests on five chlorides and bromides, the gap in r²SCAN with a U was up to 1.5 eV too narrow. We have tested no fluoride, whose gap may be several eV too narrow.", "r²SCAN+U can choose the wrong magnetic order, or give one to a crystal that really has none."], "caution": "Some of these results are doubtful; see the notes after them.", "structure": {"cell": {"a": 3.707, "b": 6.289, "c": 7.632}, "sites": [["Fe", "2a", 0, 0, 0], ["Ga", "2c", 0.5, 0.5, 0], ["F", "2d", 0.5, 0, 0.5], ["F", "4h", 0, 0.3004, 0.5], ["F", "4i", 0, 0, 0.2535]], "relaxed_in": "r²SCAN+U (U = 2.5 eV on Fe)", "before_relaxation": {"source": "a calculated one from the Alexandria database", "space_group": "Immm", "cell": {"a": 3.763, "b": 6.397, "c": 7.739}, "sites": [["Fe", "2a", 0, 0, 0], ["Ga", "2c", 0.5, 0.5, 0], ["F", "2d", 0.5, 0, 0.5], ["F", "4h", 0, 0.3005, 0.5], ["F", "4i", 0, 0, 0.2537]]}}, "values": {"formation_energy_eV_per_atom": -2.728, "energy_above_hull_meV_per_atom": 27, "band_gap_eV": 3.1, "gap_is_direct": true, "least_direct_gap_eV": 3.1, "density_g_per_cm3": 4.12, "volume_Å3_per_atom": 12.71, "magnetic_order": "antiferromagnetic", "kind_of_order_is_decided_in_this_method": true, "net_moment_μB_per_formula_unit": 0.0, "dimensions_of_bonding": 3, "is_polar": false, "nearest_neighbours_Å": {"Ga–F": 1.85, "Fe–F": 1.94}, "neighbours": {"Fe": "6 F (2 at 1.94 and 4 at 2.24 Å, the nearest two 180° apart) [FeF₆ octahedron, uneven bonds, angles 68 to 112°]", "Ga": "6 F (2 at 1.85, 2 at 1.88 and 2 at 1.89 Å) [GaF₆ octahedron]", "F1": "2 Ga at 1.85 Å (180° apart)", "F2": "1 Ga at 1.89 Å and 2 Fe at 2.24 Å", "F3": "1 Ga at 1.88 Å and 1 Fe at 1.94 Å (Ga–F–Fe 180°)"}, "shortest_distances_of_other_pairs_Å": {"Fe–Ga": 3.65, "Fe–Fe": 3.71, "Ga–Ga": 3.71}, "lowest_mixture_of_other_formulas": [{"formula": "GaF3", "space_group": "R-3c", "share_of_atoms": 0.571, "formation_energy_eV_per_atom": -2.918, "structure_is_from": "the Materials Project"}, {"formula": "FeF2", "space_group": "P4_2/mnm", "share_of_atoms": 0.429, "formation_energy_eV_per_atom": -2.537, "structure_is_from": "the Materials Project"}], "energy_above_that_mixture_meV_per_atom": 27}, "notes_on_the_results": {"notes": ["Through its 6 F, Fe shares edges with 2 Fe, and corners with 6 Ga. Through its 6 F, Ga shares corners with 6 Fe and 2 Ga (Ga–F–Ga 180°).", "The relaxed crystal is itself among the listed phases, one built by analogy.", "Occupations of the d shells' natural orbitals, out of 1 for each spin, with U = 2.5 eV on Fe: Fe, majority 1.00 × 4, 0.99 and minority 0.99, 0.09, 0.04, 0.03 × 2.", "The electrons with a U may settle in several states, and this is the lowest that a search found in this cell."]}, "run_times": {"relaxation_and_ground_state": ["The learned potential PET-OMat, first guess at the structure, which DFT may not use (7 atoms): 17 s on 4 vCPUs (AMD EPYC).", "r²SCAN+U single point, 16 runs: from 6 s (7 atoms, 96 k-points, spin-polarised) to 19 s (7 atoms, 500 k-points, spin-polarised) on 4 vCPUs (AMD EPYC), summing to 2.7 min.", "r²SCAN+U single point, 3 runs (spin-polarised): from 11 s to 13 s (both of those: 28 atoms, 48 k-points, light settings) on 16 vCPUs (AMD EPYC), summing to 36 s.", "r²SCAN+U search for the lowest filling of the orbitals, 2 runs (spin-polarised, light settings): 6 s (14 atoms, 18 k-points) and 14 s (7 atoms, 32 k-points) on 4 vCPUs (AMD EPYC).", "r²SCAN+U relaxation (7 atoms, 96 k-points, spin-polarised, 6 steps): 16 s on 4 vCPUs (AMD EPYC).", "r²SCAN+U single point with band energies, 2 runs (14 atoms, 250 k-points, spin-polarised): 8 s (bands at 10 k-points) and 19 s (bands at 89 k-points) on 16 vCPUs (AMD EPYC).", "Together these used 31 vCPU-minutes."]}}